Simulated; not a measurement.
{"formula": "Hf2Sb", "space_group": "I4/mmm", "property": "orbital make-up of the electronic states", "method": {"name": "r²SCAN, with Löwdin's projections of the states", "program": "our DFT code", "known_error": "In our tests on 61 crystals, our DFT code and VASP agreed within 0.05 eV on a centre and 1 point on a share nine times in ten, but another choice of orbitals often changes a share by 10 to 60% of itself, and typically moves a centre by 0.1 eV, or by 0.3 for an early metal's d and 0.7 for a metal's p."}, "notes": ["Our DFT code projects the states on free atoms' orbitals, made orthogonal by Löwdin's method, and our own script averages over energy, so counts and shares are approximate.", "A shell's centre is the mean energy of the middle 80% of its filled states, over all its element's atoms, and its marks are the means around their 10% and 90% points. Its count includes its share of the bonds, so a formally empty shell has one too.", "Energies are from the Fermi level, and states are counted down to −17 eV. A shell may have gaps between its marks, so its centre is a mean and needn't be a level. Weight in a distant band can pull a mark far out, and the centre too.", "Densities of states are of both spins, and are converged to about 5%, except beside narrow peaks and in dips. Those at the Fermi level are averaged over about 0.1 eV, so beside a steep edge they take in its tail.", "The rest of the states lies in shells that aren't named, such as most elements' outer s, or in no orbital, as between the atoms. Most metals' empty p shells aren't projected on, so their neighbours' counts and shares take in part of that weight.", "These states are calculated without spin–orbit coupling, which would split Hf 5d and Sb 5p."], "caution": "The crystal's structure or ground state is in some doubt; see the notes after the results.", "structure": {"cell": {"a": 3.698, "c": 9.509}, "sites": [["Hf", "4e", 0, 0, 0.3379], ["Sb", "2a", 0, 0, 0]], "relaxed_in": "r²SCAN", "starting_structure": "a calculated one from the Alexandria database"}, "values": {"filled_shells": {"Hf 5d": {"electrons_per_atom": 3.1, "centre_eV": -2.26, "lower_mark_eV": -6.2, "upper_mark_eV": -0.6}, "Sb 5s": {"electrons_per_atom": 1.4, "centre_eV": -10.61, "lower_mark_eV": -11.6, "upper_mark_eV": -6.8}, "Sb 5p": {"electrons_per_atom": 3.5, "centre_eV": -4.05, "lower_mark_eV": -6.1, "upper_mark_eV": -1.6}}, "states_at_the_fermi_level_per_eV_per_atom": 0.49, "mean_states_per_eV_per_atom_in_ranges_from_the_fermi_level": {"−1.5 to 0 eV": 0.72, "−0.3 to 0 eV": 0.41, "0 to 0.3 eV": 0.76, "0 to 1.5 eV": 0.76}, "shares_at_the_fermi_level_percent": {"Hf 5d": 87, "Sb 5p": 3, "Sb 5s": 2, "the rest": 8}, "states_at_the_fermi_level_per_eV_per_atom_of_its_element": {"Hf 5d": 0.64, "Sb 5s": 0.028, "Sb 5p": 0.042}}, "ground_state": {"method": "r²SCAN", "program": "our DFT code", "energy_above_hull_meV_per_atom": 68, "magnetic_order": "antiferromagnetic"}, "notes_on_the_results": {"notes": ["Within 1.5 eV of the Fermi level the density of states, per eV and atom and averaged over about 0.1 eV, is highest (2.02) at −1.35 eV. It stays above half of that from −1.53 to −1.18 eV, which reaches beyond those 1.5 eV. Within 1.5 eV of the Fermi level it is lowest (0.27) at −0.75 eV.", "The remaining notes are on the crystal's structure and ground state.", "The crystal lies 68 meV per atom above another structure of this formula, one built by analogy with a form of Hf₂As, in space group Pnnm.", "Only some starts reach its moments, and DFT often gives such a metal moments that the real one lacks, so this one's may not be real."]}, "run_times": {"this_property": ["Our DFT code, r²SCAN single point with density of states (6 atoms, 400 k-points, 2,268-point k-mesh for the density of states, spin-polarised): 58 s on 16 vCPUs (Intel Xeon)."]}}